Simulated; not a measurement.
{"formula": "Mg2AlSbO6", "space_group": "R3", "property": "dielectric response", "method": {"name": "r²SCAN perturbation theory, at 0 K", "program": "dft", "known_error": "In our tests against measurements, in r²SCAN, electronic permittivities of main-group and closed-shell compounds were typically 4% too high (65 crystals), and static ones under 20 were 4% off (85, mostly measured at room temperature)."}, "notes": ["The indices and the reflectance, at normal incidence, hold well below the gap and above the vibrations, and the polarisability is by Clausius and Mossotti's relation.", "Tensors have x along a and y in the plane of a and b, and a Born tensor is that of the atom at its site's listed position, with a row for each direction of the field. An element's sites are numbered in the structure's order.", "The listed frequencies are harmonic, at Γ and transverse, with each degenerate set given once. Stability away from Γ wasn't calculated.", "The static permittivity is for a cell that keeps its shape, so it leaves out any part from a piezoelectric strain.", "The values leave out spin–orbit coupling.", "The remaining notes are on the crystal's structure and ground state.", "The gap in r²SCAN is typically 20 to 30% too narrow, by our tests."], "values": {"static_permittivity": 10.3, "electronic_permittivity": 3.38, "ionic_permittivity": 6.95, "refractive_index": 1.84, "principal_refractive_indices": [1.838, 1.838, 1.838], "birefringence": 0.0, "reflectance_below_the_gap": 0.087, "electronic_polarisability_Å3_per_formula_unit": 10.6, "static_permittivity_tensor": [[9.4, 0, 0], [0, 9.4, 0], [0, 0, 12.2]], "electronic_permittivity_tensor": [[3.38, 0, 0], [0, 3.38, 0], [0, 0, 3.38]], "born_charges_e": [{"site": "Mg1", "mean": 2.02, "tensor": [[2.14, -0.02, 0], [0.02, 2.14, 0], [0, 0, 1.79]]}, {"site": "Mg2", "mean": 2.07, "tensor": [[2.02, 0.16, 0], [-0.16, 2.02, 0], [0, 0, 2.19]]}, {"site": "Al", "mean": 3.35, "tensor": [[3.28, -0.5, 0], [0.5, 3.28, 0], [0, 0, 3.49]]}, {"site": "Sb", "mean": 4.45, "tensor": [[4.46, 0.2, 0], [-0.2, 4.46, 0], [0, 0, 4.42]]}, {"site": "O1", "mean": -1.97, "tensor": [[-2.14, 0.19, -0.36], [0.13, -1.79, 0.28], [-0.36, 0.34, -1.98]]}, {"site": "O2", "mean": -1.99, "tensor": [[-1.79, 0.04, 0.08], [-0.01, -2.21, -0.46], [0.17, -0.49, -1.98]]}], "infrared_active_frequencies_cm-1": [240, 292, 305, 310, 329, 337, 364, 418, 446, 450, 460, 466, 527, 550, 573, 633, 690, 741], "permittivity_that_each_adds": [0.0, 0.03, 0.11, 1.59, 0.79, 0.7, 0.14, 0.7, 0.11, 0.01, 1.4, 0.29, 0.58, 0.0, 0.12, 0.23, 0.15, 0.0], "other_optical_frequencies_cm-1": [], "highest_polar_longitudinal_frequency_cm-1": 793}, "structure": {"cell": {"a": 5.072, "c": 13.479}, "sites": [["Mg", "3a", 0, 0, 0], ["Mg", "3a", 0, 0, 0.4996], ["Al", "3a", 0, 0, 0.2111], ["Sb", "3a", 0, 0, 0.7088], ["O", "9b", 0.0453, 0.6994, 0.2784], ["O", "9b", 0.0508, 0.3579, 0.7806]], "relaxed_in": "r²SCAN", "starting_structure": "a calculated one from the Alexandria database"}, "ground_state": {"method": "r²SCAN", "program": "dft", "energy_above_hull_meV_per_atom": 33, "magnetic_order": "none"}, "notes_on_the_results": {"notes": ["Of the 6.95 that the ions add to the mean permittivity, 1.59 comes from the vibration at 310 cm⁻¹ (kinetic energy 51% Mg and 49% O), 1.40 from that at 460 cm⁻¹ (62% O and 33% Mg) and 0.79 from that at 329 cm⁻¹ (71% O, 14% Mg and 11% Sb). The lowest vibration that adds 0.1 or more is at 305 cm⁻¹ (77% O and 11% Mg), and adds 0.11. The polar vibrations' mean frequency, weighted by what each adds and taken over inverse squares, is 379 cm⁻¹.", "The lowest optical vibration's kinetic energy is 61% Mg and 24% Sb, and the highest one's 99% O."]}, "run_times": {"this_property": ["r²SCAN DFPT Γ-point phonons, permittivity and Born charges with their ground state (10 atoms, 98 k-points, further k-points of its own for the field's response): 21 s on 16 vCPUs (AMD EPYC)."]}}